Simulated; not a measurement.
{"formula": "LiPb2BiSe4", "space_group": "P2/m", "property": "Bader charges", "method": {"name": "r²SCAN+rVV10, with Bader's analysis of the density", "program": "our DFT code", "known_error": "In our tests on over 100 crystals, our DFT code's and VASP's mean charges of an element differed by 0.01 e in the median, and by about 0.3 e at most, in perchlorates, where our DFT code's match a calculation with all the electrons."}, "notes": ["Sites are numbered by element in the order of the structure's list, and are given only where an element's atoms differ by 0.05 e or more.", "A Bader charge is not an oxidation state: in a salt it's usually smaller, and in an alloy it also counts how the atoms share the space.", "Our own script averages the atoms' charges, and gives any maximum of the density on a bond between two like atoms of a non-metal or metalloid to those atoms.", "The values leave out spin–orbit coupling.", "The remaining notes are on the crystal's structure and ground state.", "Without spin–orbit coupling, the gap in r²SCAN+rVV10 of a compound of Pb, Bi or Po can be far wider than the real one, as it is in PbTe and Bi₂Te₃.", "With spin–orbit coupling a gap in r²SCAN+rVV10 is usually too narrow, so it needn't be nearer the real one than the gap without."], "values": {"mean_charges_e": {"Li": 0.91, "Pb": 0.94, "Bi": 1.14, "Se": -0.98}, "charges_of_unlike_sites_e": {"Se1": -0.94, "Se2": -1.03}, "mean_basin_volumes_Å3": {"Li": 4.2, "Pb": 25.1, "Bi": 23.7, "Se": 33.3}}, "structure": {"cell": {"a": 7.24, "b": 4.232, "c": 7.29, "beta": 108.73}, "sites": [["Li", "1a", 0, 0, 0], ["Pb", "1f", 0, 0.5, 0.5], ["Pb", "1g", 0.5, 0, 0.5], ["Bi", "1e", 0.5, 0.5, 0], ["Se", "2m", 0.2457, 0, 0.7699], ["Se", "2n", 0.2402, 0.5, 0.2331]], "relaxed_in": "r²SCAN+rVV10", "starting_structure": "a calculated one from the Alexandria database"}, "ground_state": {"method": "r²SCAN+rVV10", "program": "our DFT code", "energy_above_hull_meV_per_atom": 29, "magnetic_order": "none"}, "run_times": {"this_property": ["Our DFT code, r²SCAN+rVV10 single point with Bader charges (8 atoms, 200 k-points): 33 s on 4 vCPUs (Intel Xeon)."]}}